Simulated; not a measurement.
{"formula": "ThCo2Ge2", "space_group": "I4/mmm", "property": "relaxed structure and formation energy", "method": {"name": "r²SCAN", "program": "our DFT code", "known_error": "On magnetic metals in our tests, it missed measured formation enthalpies by 0.08 eV per atom and volumes by 2% on average. Its competing phases and elements may have used one too. Put on one zero, their energies agreed within 0.13 meV per atom in nine of ten, but about one magnetic run in fifty ended in another state."}, "notes": ["A learned potential took the relaxation's first steps, and DFT finished it. No distortion of lower symmetry was looked for, except any that an order of spins or orbitals brings, so the crystal may be unstable against one.", "The values with spin–orbit coupling rest on a further run, with no atom moved and the spins started along c. All the others leave it out. In our tests on ThN and ThTe, the coupling raised the formation energy by 0.01 eV per atom in our DFT code, but by 0.06 and 0.03 in VASP.", "The hull is built from a list of measured and predicted phases of these elements, in the same method. Most of those were relaxed by a learned potential and then loosely by DFT, which in a few left the potential's cell as it was.", "In our tests the cohesive energies of 22 transition metals missed by 0.4 eV per atom on average, and a compound carries its elements' errors in proportion.", "In our tests the cohesive energies of Th to Cm missed by up to 1 eV per atom.", "The states at the Fermi level are averaged over about 0.1 eV.", "The formation energy is relative to fcc Th, ferromagnetic fcc Co (lower in r²SCAN than its usual form) and diamond Ge.", "r²SCAN puts the magnetic metals Cr, Fe and Co too low in energy beside many of their compounds, so one that has been made can seem unstable, most of all where that element is among its competing phases. In our tests, the formation energies of CoSb, Co₂P, Zr₂Co, HfCo₂, FeGe, FeSi and Cr₃Si lay about 0.1 to 0.2 eV per atom above measured ones, but those of Pt's alloys with Cr or Fe (CrPt₃, FePt, FePt₃ and Fe₃Pt) lay about as far below.", "Thorium has no stable isotope, so this crystal is radioactive.", "r²SCAN can give a metal moments that are too large, or that the real one lacks, and can choose the wrong order."], "caution": "Some of these results are doubtful; see the notes after them.", "structure": {"cell": {"a": 4.163, "c": 9.624}, "sites": [["Th", "2a", 0, 0, 0], ["Co", "4d", 0, 0.5, 0.25], ["Ge", "4e", 0, 0, 0.3638]], "relaxed_in": "r²SCAN", "before_relaxation": {"source": "a calculated one from the Materials Project", "space_group": "I4/mmm", "cell": {"a": 4.159, "c": 9.633}, "sites": [["Th", "2a", 0, 0, 0], ["Co", "4d", 0, 0.5, 0.25], ["Ge", "4e", 0, 0, 0.364]]}}, "values": {"formation_energy_eV_per_atom": -0.566, "energy_above_hull_meV_per_atom": 0, "cohesive_energy_eV_per_atom": 5.2, "band_gap_eV": 0.0, "states_at_fermi_level_per_eV_per_atom": 0.51, "unenhanced_sommerfeld_coefficient_mJ_per_K2_per_mol_of_atoms": 1.2, "density_g_per_cm3": 9.86, "volume_Å3_per_atom": 16.68, "magnetic_order": "ferromagnetic", "kind_of_order_is_decided_in_this_method": true, "net_moment_μB_per_formula_unit": 1.77, "formation_energy_with_spin_orbit_eV_per_atom": -0.569, "band_gap_with_spin_orbit_eV": 0.0, "states_at_fermi_level_with_spin_orbit_per_eV_per_atom": 0.51, "dimensions_of_bonding": 3, "is_polar": false, "nearest_neighbours_Å": {"Co–Ge": 2.35, "Th–Co": 3.18}, "neighbours": {"Th": "8 Co at 3.18 Å and 8 Ge at 3.22 Å [2 more Ge at 3.50 Å]", "Co": "4 Ge at 2.35 Å, 4 Co at 2.94 Å and 4 Th at 3.18 Å", "Ge": "4 Co at 2.35 Å, 1 Ge at 2.62 Å and 4 Th at 3.22 Å [1 more Th at 3.50 Å]"}, "lowest_mixture_of_other_formulas": [{"formula": "ThCoGe2", "space_group": "Cmcm", "share_of_atoms": 0.8, "formation_energy_eV_per_atom": -0.64, "structure_is_from": "the Materials Project"}, {"formula": "Co", "share_of_atoms": 0.2}], "energy_above_that_mixture_meV_per_atom": -54}, "notes_on_the_results": {"notes": ["Learned potentials relaxed some other structures of this formula and put them higher, and DFT didn't calculate them, so one may still be lower. The nearest is in space group P4/nmm, and is estimated to lie about 55 meV per atom higher.", "The relaxed crystal is itself among the listed phases, one from the Materials Project, and the Materials Project or the COD lists a sample in its space group."]}, "run_times": {"relaxation_and_ground_state": ["Our DFT code, r²SCAN single point, 8 runs: from 6 s (5 atoms, 512 k-points, light settings) to 24 s (10 atoms, 256 k-points, spin-polarised, light settings) on 4 vCPUs (AMD EPYC), summing to 2.0 min.", "Our DFT code, r²SCAN single point, 6 runs (spin-polarised): from 13 s (10 atoms, 256 k-points, light settings) to 21 s (10 atoms, 576 k-points) on 16 vCPUs (AMD EPYC), summing to 96 s.", "Our DFT code, r²SCAN relaxation (5 atoms, 512 k-points, spin-polarised, 5 steps): 17 s on 4 vCPUs (AMD EPYC).", "Our DFT code, r²SCAN relaxation, 4 runs (10 atoms, spin-polarised): from 14 s (256 k-points, 4 steps) to 28 s (240 k-points, 6 steps) on 16 vCPUs (AMD EPYC), summing to 78 s.", "Our DFT code, r²SCAN single point, 2 runs (spin-polarised, light settings): 18 s (10 atoms, 256 k-points) and 26 s (5 atoms, 512 k-points) on 4 vCPUs (AMD EPYC).", "Our DFT code, r²SCAN single point with band energies (5 atoms, 1,152 k-points, bands at 284 k-points, spin-polarised): 13 s on 16 vCPUs (AMD EPYC).", "Our DFT code, r²SCAN single point with density of states (5 atoms, 243 k-points, 1,944-point k-mesh for the density of states, spin-polarised): 15 s on 4 vCPUs (AMD EPYC).", "Our DFT code, r²SCAN+SOC single point with density of states (5 atoms, 243 k-points, 1,944-point k-mesh for the density of states): 34 s on 16 vCPUs (AMD EPYC).", "Together these used 72 vCPU-minutes."]}}